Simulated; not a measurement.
{"formula": "Pd2TiAl", "space_group": "P4/mmm", "property": "magnetic ground state among collinear orders", "method": {"name": "r²SCAN", "program": "dft", "known_error": "On metals with no moment on V to Ni or in an f shell in our tests, it told rightly whether a magnet has a net moment or is an antiferromagnet in 4 of 7, gave moments to 7 of 18 that have no magnetic order, and made weak magnets' moments several times too large. Its competing phases and elements may have used any of our builds. Put on one zero, their energies agreed within 0.13 meV per atom in nine of ten, but about one magnetic run in fifty ended in another state."}, "notes": ["The moments are spins alone, and a site's is that within a sphere whose radius is about 0.4 of its atom's shortest bond.", "r²SCAN can give a metal moments that are too large, or that the real one lacks, and can choose the wrong order."], "caution": "Some of these results are doubtful; see the notes after them.", "values": {"magnetic_order": "antiferromagnetic", "kind_of_order_is_decided_in_this_method": true, "net_moment_μB_per_formula_unit": 0.0, "site_moments_μB": {"Ti": [0.76, -0.76]}, "list_of_orders": [{"order": "the ground state's order (spins opposed in none of the Ti–Ti pairs at 2.90 Å and all at 7.05 Å)", "energy_meV_per_magnetic_atom": -5.6}, {"order": "spins opposed in none of the Ti–Ti pairs at 2.90 Å and half at 7.05 Å", "energy_meV_per_magnetic_atom": -2.6}, {"order": "parallel spins", "energy_meV_per_magnetic_atom": 0}, {"order": "spins opposed in 1/4 of the Ti–Ti pairs at 2.90 Å and all at 7.05 Å", "energy_meV_per_magnetic_atom": 9.1}]}, "structure": {"cell": {"a": 2.907, "c": 7.025}, "sites": [["Pd", "2g", 0, 0, 0.2735], ["Ti", "1c", 0.5, 0.5, 0], ["Al", "1d", 0.5, 0.5, 0.5]], "relaxed_in": "r²SCAN", "starting_structure": "a calculated one from the Alexandria database"}, "ground_state": {"method": "r²SCAN", "program": "dft", "energy_above_hull_meV_per_atom": 20}, "notes_on_the_results": {"notes": ["By their coarse meshes of k-points, the list's energies can be several meV off.", "The crystal lies 20 meV per atom above another structure of this formula, one from the Materials Project in space group Fm-3m.", "Spins are parallel out to 6.50 Å, and opposed in all of the Ti–Ti pairs at 7.02 Å and in all at 7.60 Å. The spins form alternating (001) layers, 7.0 Å apart.", "This is the lowest state found from 11 collinear starts. The list's distances and energies, per Ti, are from rougher runs with fewer k-points, on the structure relaxed from parallel spins. With the two compared states relaxed and with the full k-points, this state lies 4.8 meV per Ti below parallel spins. The list leaves out further states, from +12.7 up."]}}